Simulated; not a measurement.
{"property": "core-level binding energies and their shifts (XPS)", "surface": "bare In₀.₅Ga₀.₅As(110)", "species": "SiMe2(NMe2)2 (bis(dimethylamino)dimethylsilane), adsorbed whole. 1 of its N is bonded to 1 In of the surface.", "structure_from": "r²SCAN+rVV10 in our DFT code relaxed it, after a search with a learned potential. It's the lowest structure found in which the adsorbate stays whole, and its reactions, which may lead lower, weren't searched for. In that functional it lies at -1.21 eV from the clean slab and the free adsorbate.", "series": ["Core levels after adsorption of SiMe2(NMe2)2 on the bare (110) faces of zinc-blende semiconductors, changing the compound"], "slab": "The slab was cut from the bulk crystal, with 5 atomic layers and a bare, relaxed back. The lowest 2 are held. Here its cell has 30 As, 15 In, 15 Ga, Si, 6 C, 18 H and 2 N in all, on 1.46 nm², which makes 0.69 of the added species per nm². The alloy is modelled as ordered, with alternate cube planes of In and Ga, so that the two alternate along the face's chains.", "definition": "A binding energy is the energy that takes one electron out of that atom's core shell, with the other electrons relaxed and the nuclei held, as in the main line of an X-ray photoelectron spectrum (XPS). It counts from the clean face's vacuum level, with the substrate's own lines held where they are on the clean face, as spectra are aligned in practice. A measured spectrum counts from the sample's Fermi level, and so lies several eV lower, so it's the distances between the lines here, the substrate's included, that compare with one. A shift is this line less the other, so that a positive one is a higher binding energy. Its initial-state part is the change in the depth of the shell's Kohn–Sham level without a hole, and its final-state part is the rest, which is negative where the hole is better screened. Satellites, multiplets and vibrations are left out.", "method": "Plane-wave PAW DFT in VASP 6.6.1, in r²SCAN, HSE06 and PBEsol, all on that one structure, with a cutoff of 450 eV, real-space projectors, Gaussian smearing of 0.05 eV, a shifted 2×2 mesh, and the Coulomb kernel cut off across the vacuum. The PAW files are As_GW, In_d, Ga_d, Si_GW, C, H and N_GW. Each energy is the difference of two self-consistent total energies, with and without the hole (ΔSCF). The hole is spherical and has no spin, and the rest of the core is frozen. The runs have no spin. The electron leaves the slab. Our own classical correction turns the thin slab, with a hole in every cell, into a thick solid with one hole. It treats the hole as a charge in a layered dielectric (after Komsa and Pasquarello, Phys. Rev. Lett. 110, 095505, 2013), whose permittivity is the slab's own answer to a field in r²SCAN. With a hole the bands' fillings are held, with few or no empty bands, so VASP's warnings of too few bands and of their order are expected. The energy is minimised until a step gains under 3 meV, or for at most 16 steps (twice, if those still gain over 30), in PBEsol from the ground state's orbitals, and then in each other functional from the last one's. That aims at the state which grows out of the ground state, though where the hole pulls an empty level down, electrons can drift into it. HSE06 took one point of that mesh, plus r²SCAN's change from there to the whole mesh. Charges are Bader's, from critic2, and count the hole's own. They're only a rough guide to a shift, since a hole makes its atom's basin swell, and the border between two atoms of one element moves easily. So a species' gain of Bader electrons overstates what the hole draws from the slab, most of all where its atom is bonded to the surface. A bond here is a distance within about 0.4 Å of the sum of two covalent radii.", "scale": "The calculation gives only differences, so each functional is made to match one measured line of each element, which no shift depends on: Si 2p3/2 at 107.1 eV in SiH4 gas (our estimate from the 107.3 eV that Ozaki et al., 2016 give for Si 2p, which we take for the doublet's centre); N 1s at 405.52 eV in NH3 gas (as given by Jana and Herbert, 2023); C 1s at 290.84 eV in CH4 gas (as given by Wang and Chong, 2025); In 3d5/2 at 443.9 eV from the Fermi level in indium (as given by the X-Ray Data Booklet), with HSE06 made to match r²SCAN on InMe3 gas instead; As 3d5/2 at 41.7 eV from the Fermi level in arsenic (as given by the X-Ray Data Booklet), with HSE06 made to match r²SCAN on AsH3 gas instead; Ga 2p3/2 at 1116.4 eV from the Fermi level in gallium (as given by the X-Ray Data Booklet), with HSE06 made to match r²SCAN on GaMe3 gas instead. ", "known_errors": "Our lab check was on bare and ended faces of Si, Ge, diamond and SiC, small organic molecules on Si and Ge, and bare III–V faces. r²SCAN missed 31 measured shifts between two lines of one element in one sample by 0.12 eV on average, or 25% of their mean size (HSE06 by 0.12 eV and PBEsol by 0.14 eV), and by 0.6 at most, and had the right sign in 24 of the 25 of 0.2 eV or more. It missed 6 distances between lines of unlike elements by 0.17 eV on average, or 0.06% (HSE06 by 0.16 eV and PBEsol by 0.24 eV), and by 0.3 at most. In a change of those from one species or surface to another it missed by 0.23 eV, or 25% of the changes' mean size. That met our own marks. It had no case like this one, with such a species on this sort of substrate, so these values' errors may be larger. The scale of In, As and Ga is set in a metallic crystal, and carries over to other materials less well. On such scales r²SCAN's binding energies of gases were off from measurements by -0.1 to +0.1 eV for Sn, -1.2 to -0.3 eV for Ti, -1.1 to -0.3 eV for Cr, +0.3 to +0.4 eV for Fe and +0.2 to +0.9 eV for Co (at most 0.3%), and no other element was tested. A distance between such a line and another element's has that error too, and shifts between like compounds should be surer. On the molecules by which we chose the PAW files, r²SCAN's shifts differed on average from those of all-electron PySCF, whose whole core relaxes, by 0.18 eV for Si (7%; 6 molecules; 0.11 eV in the final-state part alone), 0.04 eV for N (1%; 8 molecules; 0.02 eV in the final-state part alone), 0.05 eV for C (1%; 10 molecules; 0.03 eV in the final-state part alone), 0.04 eV for In (2%; 3 molecules; 0.08 eV in the final-state part alone), 0.07 eV for As (3%; 3 molecules; 0.03 eV in the final-state part alone) and 0.04 eV for Ga (2%; 4 molecules; 0.29 eV in the final-state part alone). In tests on a few insulators and semiconductors, a line moved by 0.03 eV on average and 0.16 at most with the holes twice as far apart, at the same coverage (21 holes, in PBEsol); by 0.03 eV on average and 0.10 at most with a thicker slab (9 holes, in PBEsol); by 0.01 eV on average and 0.08 at most with a finer k-mesh (15 holes, in PBEsol); by 0.03 eV on average and 0.13 at most with a cutoff of 600 eV and exact projectors (9 holes, in r²SCAN). Between our thin slabs of one compound, the distance of the substrate's own lines from each other varies by up to about 0.4 eV (0.7 in SrTiO₃). No shift of a surface species from a free molecule was checked against measurements, and such a one also has the error of the face's vacuum level. The lines are for this coverage, and include the field of the species in the other cells. In three PBEsol tests outside metals, a quarter of the coverage moved a line by 0.14 to 0.37 eV, or 14 to 27% of the species' change to the vacuum level. A line also depends on its structure: bonds 0.02 Å shorter moved one molecule's Hf 4f by 0.22 eV.", "substrate": {"about": "Its own lines are of a hole on one atom near the clean slab's middle, which is only 4 Å under its outermost atoms, moved by their initial-state shifts to the mean of that element's atoms there.", "binding_energy_eV": {"In 3d5/2": {"r²SCAN": 449.01, "HSE06": 448.97, "PBEsol": 448.91}, "Ga 2p3/2": {"r²SCAN": 1121.79, "HSE06": 1121.81, "PBEsol": 1121.62}, "As 3d5/2": {"r²SCAN": 45.48, "HSE06": 45.52, "PBEsol": 45.56}}, "electronic_permittivity_in_the_slab's_middle_in_r²SCAN": 12.2, "change_of_the_vacuum_level_from_the_clean_face's_in_r²SCAN_eV": -0.87}, "lines": [{"line": "Si 2p3/2", "atom": "Si1", "which_is": "Si in SiMe2(NMe2)2, bonded to 2 N and 2 C", "atoms_like_it_with_itself": 1, "bond_lengths_ang": {"N": [1.71, 1.82], "C": [1.86, 1.87]}, "height_over_the_clean_face's_outermost_heavy_atom_ang": 3.2, "binding_energy_eV": {"r²SCAN": 106.21, "HSE06": 106.24, "PBEsol": 106.12}, "shifts": [{"from": "free SiMe2(NMe2)2's Si bonded to 2 N and 2 C", "eV": {"r²SCAN": 0.27, "HSE06": 0.27, "PBEsol": 0.22}, "initial-state_part_in_r²SCAN_eV": 1.54, "final-state_part_in_r²SCAN_eV": -1.27}], "in_r²SCAN": {"bader_charge_without_and_with_the_hole_e": [2.92, 2.35], "species'_gain_of_bader_electrons_with_the_hole": 0.14, "correction_for_the_hole's_images_already_included_eV": 2.68}}, {"line": "N 1s", "atom": "N2", "which_is": "N in SiMe2(NMe2)2, bonded to 2 C and Si, and to In of the surface", "atoms_like_it_with_itself": 1, "bond_lengths_ang": {"C": [1.48, 1.48], "Si": [1.82], "surface In": [2.39]}, "height_over_the_clean_face's_outermost_heavy_atom_ang": 1.7, "binding_energy_eV": {"r²SCAN": 404.0, "HSE06": 404.06, "PBEsol": 404.08}, "shifts": [{"from": "free SiMe2(NMe2)2's N bonded to 2 C and Si", "eV": {"r²SCAN": 0.35, "HSE06": 0.38, "PBEsol": 0.27}, "initial-state_part_in_r²SCAN_eV": 2.35, "final-state_part_in_r²SCAN_eV": -2.0}], "in_r²SCAN": {"bader_charge_without_and_with_the_hole_e": [-1.45, -1.31], "species'_gain_of_bader_electrons_with_the_hole": 0.22, "correction_for_the_hole's_images_already_included_eV": 2.45}}, {"line": "C 1s", "atom": "C3", "which_is": "C in SiMe2(NMe2)2, bonded to 3 H and N", "atoms_like_it_with_itself": 4, "bond_lengths_ang": {"H": [1.09, 1.1, 1.1], "N": [1.45]}, "height_over_the_clean_face's_outermost_heavy_atom_ang": 3.5, "binding_energy_eV": {"r²SCAN": 290.84, "HSE06": 290.84, "PBEsol": 290.76}, "shifts": [{"from": "free SiMe2(NMe2)2's C bonded to 3 H and N", "eV": {"r²SCAN": -0.2, "HSE06": -0.21, "PBEsol": -0.25}, "initial-state_part_in_r²SCAN_eV": 0.99, "final-state_part_in_r²SCAN_eV": -1.19}], "in_r²SCAN": {"bader_charge_without_and_with_the_hole_e": [0.32, -0.74], "species'_gain_of_bader_electrons_with_the_hole": 0.12, "range_of_the_like_atoms'_initial-state_shifts_from_this_one_eV": [-0.05, 0.32], "correction_for_the_hole's_images_already_included_eV": 2.74}}, {"line": "N 1s", "atom": "N4", "which_is": "N in SiMe2(NMe2)2, bonded to 2 C and Si", "atoms_like_it_with_itself": 1, "bond_lengths_ang": {"C": [1.45, 1.45], "Si": [1.71]}, "height_over_the_clean_face's_outermost_heavy_atom_ang": 3.1, "binding_energy_eV": {"r²SCAN": 403.68, "HSE06": 403.68, "PBEsol": 403.78}, "shifts": [{"from": "free SiMe2(NMe2)2's N bonded to 2 C and Si", "eV": {"r²SCAN": 0.03, "HSE06": 0.0, "PBEsol": -0.03}, "initial-state_part_in_r²SCAN_eV": 1.32, "final-state_part_in_r²SCAN_eV": -1.29}], "in_r²SCAN": {"bader_charge_without_and_with_the_hole_e": [-1.6, -1.34], "species'_gain_of_bader_electrons_with_the_hole": 0.11, "correction_for_the_hole's_images_already_included_eV": 2.67}}, {"line": "C 1s", "atom": "C5", "which_is": "C in SiMe2(NMe2)2, bonded to 3 H and Si", "atoms_like_it_with_itself": 2, "bond_lengths_ang": {"H": [1.09, 1.09, 1.09], "Si": [1.86]}, "height_over_the_clean_face's_outermost_heavy_atom_ang": 3.4, "binding_energy_eV": {"r²SCAN": 289.44, "HSE06": 289.45, "PBEsol": 289.44}, "shifts": [{"from": "free SiMe2(NMe2)2's C bonded to 3 H and Si", "eV": {"r²SCAN": -0.14, "HSE06": -0.15, "PBEsol": -0.19}, "initial-state_part_in_r²SCAN_eV": 1.14, "final-state_part_in_r²SCAN_eV": -1.28}], "in_r²SCAN": {"bader_charge_without_and_with_the_hole_e": [-0.82, -1.43], "species'_gain_of_bader_electrons_with_the_hole": 0.14, "range_of_the_like_atoms'_initial-state_shifts_from_this_one_eV": [0.0, 0.15], "correction_for_the_hole's_images_already_included_eV": 2.7}}, {"line": "In 3d5/2", "atom": "In6", "which_is": "surface In bonded to 3 As, and to N of the species", "atoms_like_it_with_itself": 1, "bond_lengths_ang": {"As": [2.62, 2.63, 2.67], "species N": [2.39]}, "height_over_the_clean_face's_outermost_heavy_atom_ang": -0.4, "binding_energy_eV": {"r²SCAN": 449.13, "HSE06": 449.12, "PBEsol": 449.0}, "shifts": [{"from": "the substrate's own line", "eV": {"r²SCAN": 0.12, "HSE06": 0.15, "PBEsol": 0.09}, "initial-state_part_in_r²SCAN_eV": -0.06, "final-state_part_in_r²SCAN_eV": 0.18}], "in_r²SCAN": {"bader_charge_without_and_with_the_hole_e": [0.89, 0.99], "correction_for_the_hole's_images_already_included_eV": 2.13}}], "agreement_of_the_functionals": {"shifts_whose_sign_they_agree_on": 4, "shifts_whose_sign_they_disagree_on": 0, "other_shifts_within_0.1_eV_of_zero_in_one_or_more": 2, "their_mean_span": "0.07 eV, or 35% of the shifts' mean size"}, "clean_face's_top_atoms'_binding_energies_in_r²SCAN_eV": ["In bonded to 3 As, 0.7 Å deep: 449.34"], "structure": {"about": "In Å, with z along the outward normal. The atoms with lines are numbered, and the rest of the species and the slab's nearest atoms follow.", "cell_ang": [[10.16, 0.0, 0.0], [-0.061, 14.347, 0.0], [0.0, 0.0, 25.0]], "atoms": ["Si1 0.00 0.00 0.00", "N2 -0.88 -0.60 -1.48", "C3 -0.52 2.73 0.29", "N4 0.37 1.66 -0.11", "C5 1.53 -1.03 0.21", "In6 0.03 0.09 -3.59", "C -1.16 -0.30 1.44", "H -1.46 -1.34 1.48", "H -0.63 -0.08 2.37", "H -2.06 0.31 1.42", "H 2.10 -0.64 1.05", "H 2.18 -1.05 -0.66", "H 1.26 -2.06 0.46", "C 1.63 2.17 -0.63", "H -0.76 3.38 -0.56", "H -1.46 2.34 0.69", "H -0.06 3.35 1.07", "H 1.47 2.77 -1.54", "H 2.31 1.36 -0.88", "H 2.12 2.81 0.12", "C -0.90 -2.07 -1.58", "C -2.26 -0.08 -1.47", "H -1.34 -2.54 -0.69", "H 0.11 -2.46 -1.73", "H -1.51 -2.37 -2.44", "H -2.26 0.99 -1.29", "H -2.86 -0.58 -0.71", "H -2.75 -0.27 -2.44", "As -0.90 2.54 -3.49", "As 2.61 -0.33 -3.28", "As -1.02 -1.38 -5.56", "As -4.35 -2.46 -3.43", "As -0.85 -5.18 -3.25", "Ga -3.25 2.44 -4.09", "In -3.31 -4.77 -3.98", "Ga -3.49 -1.52 -5.58"]}, "run_times": ["the ground state of a slab in VASP, in PBEsol and then r²SCAN, with its answer to a field (87 atoms): 1,611 s on 16 vCPUs (AMD EPYC).", "the ground state of a slab in VASP, in PBEsol and then r²SCAN and then HSE06 (87 atoms): 1,564 s on 16 vCPUs (Intel Xeon).", "a core hole of a slab in VASP, in PBEsol and then r²SCAN, 6 runs (87 atoms): 446 to 945 s each on 16 vCPUs (AMD EPYC, Intel Xeon).", "a core hole of a slab in VASP, in PBEsol and then r²SCAN and then HSE06, 6 runs (87 atoms): 1,130 to 1,843 s each on 16 vCPUs (AMD EPYC, Intel Xeon)."]}